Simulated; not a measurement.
{"material": "Pb(001) on B-ended VB₂(0001) (aluminium diboride structure)", "family": "metal films on borides", "design": {"metal": "Pb(001)", "substrate": "VB2(0001):B"}, "interface": "Pb(001) on B-ended VB₂(0001) (aluminium diboride structure)", "metal_structure": "fcc", "model": "A clean film on a clean face, at 0 K. It is strained to a common cell with at least six of its atoms to a layer, and never to a smaller one or a multiple of that, even where the two lattices match, so it usually meets the face at many different sites. The work of adhesion is the work to part them, or twice the metal's surface energy if that is less. The contact angle follows from it by the Young–Dupré equation.", "method": "r²SCAN+rVV10 with PAW at 450 eV, in the DFT code. The learned potential PET-MAD searched for the face's reconstruction and the film's placing, and DFT relaxed the lowest that it found, with the ceramic's lower half held and the film's outer layers rigid. There is no dipole correction. Each material's crystal and surface energy, and an insulator's band edges, were calculated once beforehand, and aren't among this design's timed runs.", "check_against_measurements": {"summary": "The work of adhesion was compared with published wetting, mostly read at second hand (Samsonov 1973, Passerone 2006 and 2007, and others). Nearly all is of liquid drops, whose works were divided by 0.78, the median ratio of the liquids' measured tensions to the calculated surface energies. On 18 pairs, changes were 1.21 J/m² off, against 1.36 for predicting none. All 18 were calculated to wet fully, though 13 were measured at over 90°, perhaps on oxidised faces. Each value is then twice the metal's surface energy, whatever the substrate. With one disputed pair, Cu on TiB₂, the method is no better than predicting no change. The height is unchecked. Those pairs are all on TiB₂, ZrB₂ and HfB₂, so the other borides are unchecked, as are films of Sb, Bi and compounds.", "properties": {"work of adhesion": {"bar": "missed, with an error in a change of 1.21 J/m² where at most 0.45 was allowed, and 55% of signs right where 80% were needed", "least_change_taken_as_resolved": "1.3 J/m²"}}}, "work_of_adhesion_J_per_m2": 0.93, "work_to_part_J_per_m2": 1.55, "work_to_part_before_sides_relax_J_per_m2": 1.72, "work_to_part_by_PET_MAD_J_per_m2": 1.05, "given_back_as_sides_relax_J_per_m2": {"film": 0.15, "ceramic": 0.02}, "contact_angle_degrees": 0, "metal_surface_energy_J_per_m2": 0.47, "ceramic_surface_energy_mean_of_both_faces_J_per_m2": 3.79, "first_layer_above_highest_ceramic_atom_angstrom": 2.41, "first_layer_to_nearest_ceramic_atom": {"Pb–B": {"least_angstrom": 2.7, "mean_angstrom": 2.71, "film_atoms": 7, "film_atoms_near_the_least": 7, "near_means_within_angstrom": 0.35}, "Pb–V": {"least_angstrom": 3.72, "mean_angstrom": 4.05, "film_atoms": 7, "film_atoms_near_the_least": 3, "near_means_within_angstrom": 0.35}}, "in_the_top_angstrom_of_a_cell_of_the_bare_face": "2 B", "area_angstrom2": 84.8, "film_principal_strains": [0.0431, -0.0536], "angle_as_laid_between_film_shortest_in_plane_bond_and_face_shortest_repeat_degrees": 12.2, "k_mesh": [5, 2, 1], "structure_relaxed_by_PET_MAD": {"cell_angstrom": [[4.475, 2.584, 0.0], [-10.442, 12.919, 0.0], [0.0, 0.0, 28.603]], "elements": ["B", "B", "B", "B", "B", "B", "B", "B", "B", "B", "B", "B", "B", "B", "B", "B", "B", "B", "B", "B", "B", "B", "V", "V", "V", "V", "V", "V", "V", "V", "V", "V", "V", "B", "B", "B", "B", "B", "B", "B", "B", "B", "B", "B", "B", "B", "B", "B", "B", "B", "B", "B", "B", "B", "B", "V", "V", "V", "V", "V", "V", "V", "V", "V", "V", "V", "B", "B", "B", "B", "B", "B", "B", "B", "B", "B", "B", "B", "B", "B", "B", "B", "B", "B", "B", "B", "B", "B", "V", "V", "V", "V", "V", "V", "V", "V", "V", "V", "V", "Pb", "Pb", "Pb", "Pb", "Pb", "Pb", "Pb", "Pb", "Pb", "Pb", "Pb", "Pb", "Pb", "Pb", "Pb", "Pb", "Pb", "Pb", "Pb", "Pb", "Pb", "Pb", "Pb", "Pb", "Pb", "Pb", "Pb", "Pb"], "positions_angstrom": [[-7.459, 11.198, 12.911], [-5.968, 8.61, 12.9], [-4.474, 11.194, 12.913], [-4.479, 6.035, 12.915], [-2.982, 8.616, 12.905], [1.493, 6.03, 12.911], [-1.495, 6.032, 12.914], [2.987, 3.438, 12.92], [0.001, 3.44, 12.913], [-5.968, 13.779, 12.897], [-8.947, 13.78, 12.908], [-5.967, 12.06, 12.91], [-4.472, 9.474, 12.9], [-7.456, 9.472, 12.912], [-2.985, 6.898, 12.915], [-1.493, 9.475, 12.904], [-1.492, 4.306, 12.911], [0.0, 6.896, 12.912], [0.006, 1.717, 12.919], [1.498, 4.303, 12.912], [-8.947, 12.06, 12.896], [-7.458, 14.64, 12.906], [-7.457, 12.917, 11.36], [-5.969, 10.34, 11.374], [-4.473, 12.914, 11.374], [-4.476, 7.753, 11.332], [-2.985, 10.338, 11.36], [-2.983, 5.167, 11.372], [-1.491, 7.751, 11.357], [-1.492, 2.585, 11.373], [-0.0, 5.168, 11.383], [4.476, 2.582, 11.333], [1.491, 2.586, 11.356], [-7.459, 11.196, 9.87], [-5.968, 8.614, 9.864], [-4.476, 11.197, 9.87], [-4.475, 6.028, 9.864], [-2.983, 8.614, 9.861], [1.491, 6.029, 9.874], [-1.492, 6.029, 9.871], [2.982, 3.446, 9.864], [-0.001, 3.446, 9.871], [-5.967, 13.779, 9.864], [1.492, 0.862, 9.861], [-5.966, 12.057, 9.87], [-4.476, 9.476, 9.864], [-7.458, 9.474, 9.87], [-2.982, 6.889, 9.864], [-1.493, 9.474, 9.861], [-1.492, 4.307, 9.874], [0.0, 6.89, 9.871], [-0.0, 1.724, 9.864], [1.492, 4.307, 9.871], [-8.949, 12.056, 9.864], [2.983, 1.722, 9.861], [-7.458, 12.919, 8.37], [-5.967, 10.335, 8.37], [-4.475, 12.919, 8.37], [-4.475, 7.751, 8.37], [-2.983, 10.335, 8.37], [-2.983, 5.167, 8.37], [-1.492, 7.751, 8.37], [-1.492, 2.584, 8.37], [0.0, 5.167, 8.37], [0.0, 0.0, 8.37], [1.492, 2.584, 8.37], [-7.46, 11.197, 6.822], [-5.968, 8.613, 6.822], [-4.477, 11.197, 6.822], [-4.477, 6.029, 6.822], [-2.985, 8.613, 6.822], [1.49, 6.029, 6.822], [-1.493, 6.029, 6.822], [2.982, 3.446, 6.822], [-0.002, 3.446, 6.822], [-5.968, 13.78, 6.822], [1.49, 0.862, 6.822], [-5.968, 12.058, 6.821], [-4.476, 9.474, 6.821], [-7.46, 9.474, 6.821], [-2.985, 6.891, 6.821], [-1.493, 9.474, 6.821], [-1.493, 4.307, 6.821], [-0.001, 6.891, 6.821], [-0.001, 1.723, 6.821], [1.49, 4.307, 6.821], [-8.952, 12.058, 6.821], [2.982, 1.723, 6.821], [-7.46, 12.919, 5.5], [-5.969, 10.336, 5.5], [-4.477, 12.919, 5.5], [-4.477, 7.752, 5.5], [-2.985, 10.336, 5.5], [-2.985, 5.168, 5.5], [-1.494, 7.752, 5.5], [-1.494, 2.584, 5.5], [-0.002, 5.168, 5.5], [4.473, 2.584, 5.5], [1.49, 2.584, 5.5], [-1.069, 7.03, 15.306], [2.261, 6.427, 15.403], [-3.529, 11.295, 15.366], [-0.048, 10.419, 15.013], [-5.881, 15.354, 15.027], [-2.386, 14.48, 15.379], [-4.84, 18.729, 15.274], [1.083, 8.461, 18.008], [0.026, 5.121, 18.003], [-1.24, 12.482, 17.983], [-2.32, 9.187, 17.924], [-3.596, 16.565, 17.925], [-4.68, 13.276, 17.97], [-7.004, 17.295, 18.016], [-1.159, 7.161, 20.626], [2.25, 6.423, 20.626], [-3.504, 11.221, 20.626], [-0.094, 10.483, 20.626], [-5.848, 15.282, 20.626], [-2.438, 14.543, 20.626], [-4.782, 18.603, 20.626], [1.078, 8.453, 23.103], [0.013, 5.131, 23.103], [-1.266, 12.513, 23.103], [-2.332, 9.191, 23.103], [-3.61, 16.573, 23.103], [-4.676, 13.252, 23.103], [-7.02, 17.312, 23.103]]}, "structure_relaxed_by_DFT": {"cell_angstrom": [[4.475, 2.584, 0.0], [-10.442, 12.919, 0.0], [0.0, 0.0, 28.603]], "elements": ["B", "B", "B", "B", "B", "B", "B", "B", "B", "B", "B", "B", "B", "B", "B", "B", "B", "B", "B", "B", "B", "B", "V", "V", "V", "V", "V", "V", "V", "V", "V", "V", "V", "B", "B", "B", "B", "B", "B", "B", "B", "B", "B", "B", "B", "B", "B", "B", "B", "B", "B", "B", "B", "B", "B", "V", "V", "V", "V", "V", "V", "V", "V", "V", "V", "V", "B", "B", "B", "B", "B", "B", "B", "B", "B", "B", "B", "B", "B", "B", "B", "B", "B", "B", "B", "B", "B", "B", "V", "V", "V", "V", "V", "V", "V", "V", "V", "V", "V", "Pb", "Pb", "Pb", "Pb", "Pb", "Pb", "Pb", "Pb", "Pb", "Pb", "Pb", "Pb", "Pb", "Pb", "Pb", "Pb", "Pb", "Pb", "Pb", "Pb", "Pb", "Pb", "Pb", "Pb", "Pb", "Pb", "Pb", "Pb"], "positions_angstrom": [[-7.459, 11.196, 12.883], [-5.969, 8.61, 12.869], [-4.474, 11.194, 12.883], [-4.479, 6.033, 12.88], [-2.986, 8.614, 12.863], [1.491, 6.028, 12.884], [-1.495, 6.031, 12.893], [2.986, 3.438, 12.88], [0.001, 3.44, 12.894], [-5.969, 13.778, 12.87], [-8.949, 13.776, 12.864], [-5.968, 12.057, 12.884], [-4.473, 9.473, 12.868], [-7.458, 9.471, 12.885], [-2.986, 6.894, 12.879], [-1.493, 9.476, 12.864], [-1.492, 4.305, 12.885], [-0.002, 6.893, 12.894], [0.004, 1.716, 12.881], [1.495, 4.302, 12.892], [-8.948, 12.057, 12.869], [-7.456, 14.637, 12.865], [-7.456, 12.914, 11.373], [-5.97, 10.339, 11.384], [-4.472, 12.913, 11.384], [-4.476, 7.752, 11.346], [-2.986, 10.338, 11.372], [-2.981, 5.162, 11.388], [-1.492, 7.75, 11.374], [-1.494, 2.587, 11.389], [-0.0, 5.167, 11.393], [4.476, 2.582, 11.347], [1.492, 2.583, 11.374], [-7.458, 11.195, 9.867], [-5.968, 8.613, 9.864], [-4.476, 11.196, 9.867], [-4.474, 6.026, 9.865], [-2.983, 8.612, 9.86], [1.492, 6.028, 9.873], [-1.491, 6.027, 9.87], [2.982, 3.446, 9.865], [-0.0, 3.446, 9.87], [-5.966, 13.778, 9.864], [1.492, 0.861, 9.86], [-5.966, 12.057, 9.867], [-4.476, 9.475, 9.864], [-7.458, 9.474, 9.867], [-2.982, 6.888, 9.865], [-1.492, 9.473, 9.86], [-1.491, 4.306, 9.873], [0.001, 6.888, 9.87], [-0.001, 1.724, 9.865], [1.491, 4.307, 9.87], [-8.949, 12.056, 9.864], [2.983, 1.722, 9.86], [-7.458, 12.919, 8.37], [-5.967, 10.335, 8.37], [-4.475, 12.919, 8.37], [-4.475, 7.751, 8.37], [-2.983, 10.335, 8.37], [-2.983, 5.167, 8.37], [-1.492, 7.751, 8.37], [-1.492, 2.584, 8.37], [0.0, 5.167, 8.37], [0.0, 0.0, 8.37], [1.492, 2.584, 8.37], [-7.46, 11.197, 6.822], [-5.968, 8.613, 6.822], [-4.477, 11.197, 6.822], [-4.477, 6.029, 6.822], [-2.985, 8.613, 6.822], [1.49, 6.029, 6.822], [-1.493, 6.029, 6.822], [2.982, 3.446, 6.822], [-0.002, 3.446, 6.822], [-5.968, 13.78, 6.822], [1.49, 0.862, 6.822], [-5.968, 12.058, 6.821], [-4.476, 9.474, 6.821], [-7.46, 9.474, 6.821], [-2.985, 6.891, 6.821], [-1.493, 9.474, 6.821], [-1.493, 4.307, 6.821], [-0.001, 6.891, 6.821], [-0.001, 1.723, 6.821], [1.49, 4.307, 6.821], [-8.952, 12.058, 6.821], [2.982, 1.723, 6.821], [-7.46, 12.919, 5.5], [-5.969, 10.336, 5.5], [-4.477, 12.919, 5.5], [-4.477, 7.752, 5.5], [-2.985, 10.336, 5.5], [-2.985, 5.168, 5.5], [-1.494, 7.752, 5.5], [-1.494, 2.584, 5.5], [-0.002, 5.168, 5.5], [4.473, 2.584, 5.5], [1.49, 2.584, 5.5], [-1.07, 7.02, 15.378], [2.251, 6.439, 15.441], [-3.546, 11.307, 15.414], [-0.053, 10.434, 15.064], [-5.882, 15.357, 15.076], [-2.403, 14.487, 15.422], [-4.866, 18.776, 15.363], [1.069, 8.472, 17.926], [0.015, 5.135, 17.906], [-1.248, 12.481, 17.879], [-2.333, 9.207, 17.898], [-3.607, 16.572, 17.888], [-4.693, 13.302, 17.867], [-7.008, 17.312, 17.936], [-1.155, 7.158, 20.537], [2.254, 6.42, 20.537], [-3.499, 11.218, 20.537], [-0.09, 10.48, 20.537], [-5.844, 15.278, 20.537], [-2.434, 14.54, 20.537], [-4.778, 18.6, 20.537], [1.082, 8.45, 23.014], [0.017, 5.128, 23.014], [-1.262, 12.51, 23.014], [-2.327, 9.188, 23.014], [-3.606, 16.57, 23.014], [-4.671, 13.248, 23.014], [-7.016, 17.308, 23.014]]}, "work_of_adhesion_is_capped": "The calculated work to part is larger than the metal's own work of cohesion, so the work of adhesion is the latter. The work to part is the interface's, and a margin of under about 0.1 J/m² doesn't settle which would break first.", "run_times": ["search of a film's placings with PET-MAD (127 atoms): 78 s on 16 vCPUs (AMD EPYC).", "r²SCAN+rVV10 relaxation of a slab, 5 runs (28 to 127 atoms): 83 to 343 s each on 16 vCPUs (AMD EPYC, Intel Xeon)."]}